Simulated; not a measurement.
{"formula": "Ba2Ag3In5", "space_group": "P-4m2", "property": "plasma frequency and Fermi velocity", "method": {"name": "r²SCAN", "program": "The DFT code and BoltzTraP2 26.3.1", "known_error": "In our tests on 28 metals, its plasma frequencies missed the measured ones by 13% in the median and were mostly too high, most of all in the magnets Fe and FeSn, at 1.7 and 2.6 times the measured."}, "notes": ["BoltzTraP2 interpolated the bands from 1260 irreducible k-points. The sums over the Fermi surface are at 300 K, without spin–orbit coupling. The plasma frequency is Drude's, unscreened. All electrons are taken to have one mean free path λ, which isn't calculated. Correlations that make electrons heavier are left out."], "structure": {"cell": {"a": 4.885, "c": 11.698}, "sites": [["Ba", "2g", 0, 0.5, 0.2415], ["Ag", "1a", 0, 0, 0], ["Ag", "2g", 0, 0.5, 0.8827], ["In", "1b", 0.5, 0.5, 0], ["In", "1c", 0.5, 0.5, 0.5], ["In", "1d", 0, 0, 0.5], ["In", "2g", 0, 0.5, 0.6482]], "relaxed_in": "r²SCAN", "starting_structure": "a calculated one from the Alexandria database"}, "values": {"plasma_frequency_eV": 4.16, "rms_fermi_velocity_1e5_m_per_s": 6.29, "resistivity_times_mean_free_path_1e-16_ohm_m2": 19.1, "lowest_plasma_frequency_eV": 2.56, "highest_plasma_frequency_eV": 4.77, "resistivity_times_mean_free_path_along_best_axis_1e-16_ohm_m2": 14.6, "resistivity_times_mean_free_path_along_worst_axis_1e-16_ohm_m2": 50.9}, "ground_state": {"method": "r²SCAN", "program": "dft", "energy_above_hull_meV_per_atom": 37, "magnetic_order": "none"}, "notes_on_the_results": {"notes": ["The plasma frequency is 4.77 eV in the ab plane and 2.56 along c, with a root mean square of 4.16. On their own k-mesh, these sums have 0.47 states per eV and atom at the Fermi level.", "The resistivity times λ is 14.6 × 10⁻¹⁶ Ω m² in the ab plane and 50.9 along c, with a harmonic mean of 19.1.", "The remaining notes are on the crystal's structure and ground state.", "Another structure of this formula, one from Alexandria in space group Ibam, lies 18 meV per atom below the crystal."]}, "run_times": {"this_property": ["r²SCAN single point with band energies (10 atoms, 192 k-points, bands at 40 k-points): 45 s on 4 vCPUs (Intel Xeon).", "r²SCAN single point with band energies, 8 runs (10 atoms, 192 k-points): from 30 s (bands at 84 k-points) to 78 s (bands at 320 k-points) on 16 vCPUs (Intel Xeon), summing to 7.5 min.", "BoltzTraP2, band interpolation and Boltzmann transport, 5 runs (10 atoms, 5 bands): from 3 s (40 irreducible k-points) to 13 s (1,260 irreducible k-points) on 4 vCPUs (Intel Xeon), summing to 32 s.", "Together these used 2.1 vCPU-hours."]}}